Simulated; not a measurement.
{"formula": "Sr8Pd5Au", "space_group": "I-4", "property": "Bader charges", "method": {"name": "r²SCAN, with Bader's analysis of the density", "program": "our DFT code", "known_error": "In our tests on over 100 crystals, our DFT code's and VASP's mean charges of an element differed by 0.01 e in the median, and by about 0.3 e at most, in perchlorates, where our DFT code's match a calculation with all the electrons."}, "notes": ["A Bader charge is not an oxidation state: in a salt it's usually smaller, and in an alloy it also counts how the atoms share the space.", "Our own script averages the atoms' charges, and gives any maximum of the density on a bond between two like atoms of a non-metal or metalloid to those atoms.", "Electrons between the atoms, as in an electride, count as an atom's unless the density has a maximum there.", "The values leave out spin–orbit coupling."], "structure": {"cell": {"a": 9.436, "c": 9.374}, "sites": [["Sr", "8g", 0.0638, 0.3128, 0.9375], ["Sr", "8g", 0.067, 0.1806, 0.3121], ["Pd", "2a", 0, 0, 0], ["Pd", "8g", 0.1279, 0.2488, 0.6247], ["Au", "2c", 0, 0.5, 0.25]], "relaxed_in": "r²SCAN", "starting_structure": "a calculated one from the Alexandria database"}, "values": {"mean_charges_e": {"Sr": 1.27, "Pd": -1.73, "Au": -1.55}, "mean_basin_volumes_Å3": {"Sr": 21.4, "Pd": 40.9, "Au": 42.0}}, "ground_state": {"method": "r²SCAN", "program": "our DFT code", "energy_above_hull_meV_per_atom": 52, "magnetic_order": "none"}, "run_times": {"this_property": ["Our DFT code, r²SCAN single point with Bader charges (14 atoms, 6×6×6 k-mesh): 27 s on 16 vCPUs (AMD EPYC)."]}}